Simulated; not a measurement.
{"formula": "Sc4Au2O", "space_group": "I4/mmm", "property": "magnetic ground state among collinear orders", "method": {"name": "r²SCAN", "program": "dft", "known_error": "On metals with no moment on V to Ni or in an f shell in our tests, it told rightly whether a magnet has a net moment or is an antiferromagnet in 4 of 7, gave moments to 7 of 18 that have no magnetic order, and made weak magnets' moments several times too large. Its competing phases and elements may have used any of our builds. Put on one zero, their energies agreed within 0.13 meV per atom in nine of ten, but about one magnetic run in fifty ended in another state."}, "notes": ["The moments are spins alone, and a site's is that within a sphere whose radius is about 0.4 of its atom's shortest bond.", "A label such as Sc1 counts that element's sites, in the structure's order.", "The values with spin–orbit coupling rest on a further run, with no atom moved and the spins started along c. All the others leave it out."], "caution": "Some of these results are doubtful; see the notes after them.", "values": {"magnetic_order": "ferromagnetic", "kind_of_order_is_decided_in_this_method": false, "net_moment_μB_per_formula_unit": 0.55, "magnetisation_T": 0.05, "site_moments_μB": {"Sc1": 0.04, "Sc2": 0.06}, "spin_polarisation_at_fermi_level_percent": -7, "with_spin_orbit": {"net_spin_moment_μB_per_formula_unit": 0.0}, "without_it_on_the_same_k_points": {"net_spin_moment_μB_per_formula_unit": 0.63}}, "structure": {"cell": {"a": 4.315, "c": 13.904}, "sites": [["Sc", "4c", 0, 0.5, 0], ["Sc", "4e", 0, 0, 0.1779], ["Au", "4e", 0, 0, 0.3686], ["O", "2a", 0, 0, 0]], "relaxed_in": "r²SCAN", "starting_structure": "a calculated one from the Alexandria database"}, "ground_state": {"method": "r²SCAN", "program": "dft", "energy_above_hull_meV_per_atom": 90}, "notes_on_the_results": {"notes": ["The polarisation is averaged over about 0.1 eV, and is negative since it favours the minority spin.", "The magnetic order is undecided, since a rougher run with opposed spins, which are slight within the atomic spheres, ended near or below parallel spins and wasn't followed up. The values are for the lowest of the other states. The pairs that O bridges at over 140° are Sc–O–Sc at 4.32 Å (180°) and 4.95 Å (180°). DFT often gives a metal weak moments that the real one lacks, so this one's may not be real.", "No state is clearly lower than this one, of those found from eight collinear starts. One rougher run, whose opposed spins are slight within the atomic spheres, ended 0.3 meV per Sc below parallel spins, and isn't counted among the other states.", "Its states at the Fermi level have no value with spin–orbit coupling, since the ground state and the further runs with it and without it don't all have the same net moment, which may or may not be the coupling's doing.", "The moments vanish in a run with spin–orbit coupling, so the magnetic order that is given may exist only without it."]}}